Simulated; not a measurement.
{"material": "amorphous Si₃₈Ge₂₈Te₃₄", "family": "selector and phase-change alloys", "design": {"base": "Te", "second": "Ge", "second_percent": 28, "third": "Si", "third_percent": 38, "fourth": null, "fourth_percent": 0}, "nominal_atomic_percent": {"Ge": 28.0, "Si": 38.0, "Te": 34.0}, "method": "One cell of this glass, which learned potentials quenched from the melt and DFT then relaxed. One cell's values scatter about the glass's. The melts were cooled under a load, which was chosen to bring six trial glasses near their measured densities. So fast a quench leaves more disorder than a real glass has, and the composition may really crystallise or unmix. VASP then calculated the cells in r²SCAN+rVV10 at one k-point, without spin. A cell counts as relaxed if no force is over 0.15 eV/Å. A learned potential proposes how the ions follow a strain or a field, and directions in which it slides are pinned. That can leave one cell's modulus a fifth too high. The moduli are Voigt's averages, an upper bound. Neighbours are counted within 0.4 Å of the sum of their covalent radii but not across four-membered rings, and their means are over the atoms. The mean bond length averages each kind of bond's median. The formation energy is from the elements' crystals and molecules, whose runs had their own cutoff and k-meshes, with no correction. The electrons' responses are plain r²SCAN's. The spectrum is of independent electrons on a finer mesh, with the empty bands raised by HSE06's shift. Tauc's line is fitted where α is 100,000 to 400,000 per cm. The index is at 1550 nm, from that spectrum alone. The index leaves out the defects' absorption, below the Tauc gap or under 0.25 eV in r²SCAN. A nearly gapless cell's index can be a fifth from the others'.", "check_against_measurements": {"summary": "Against measurements on chalcogenide films and glasses, this method's mean error, and its root-mean-square error in a change, were: density 3% low and 4% (32 cases, and 1 with no value); Young's modulus 14% low and 20% (32 cases); index 7% high and 11% (18 cases); dielectric constant κ 4% high and 24% (8 cases, and 2 with no value); Tauc gap 22% low and 29% (27 cases). Over amorphous materials of all sorts, they were 1% high and 2% for 50 bond lengths, and 1% high and 13% for 53 coordination numbers. Between like materials the Tauc gap did no better than predicting no change. There were too few cases to judge dielectric constant κ. No formation energy or thermal conductivity was compared.", "properties": {"density": {"bar": "met", "least_change_taken_as_resolved": "10%"}, "Young's modulus": {"bar": "missed, with an error in a change of 20%, against a bar of 13% and 44% for predicting no change", "least_change_taken_as_resolved": "22%"}, "refractive index": {"bar": "missed, with an error in a change of 11%, against a bar of 3.5% and 22% for predicting no change", "least_change_taken_as_resolved": "13%"}, "mean bond length": {"bar": "missed, with an error in a change of 2.7% among films, against a bar of 2% and 22% for predicting no change", "least_change_taken_as_resolved": "4%"}, "mean coordination number": {"bar": "missed, with an error in a change of 13% (15% among films), against a bar of 10% and 69% for predicting no change", "least_change_taken_as_resolved": "17%"}}, "failed": {"Tauc gap, between like materials": "an error in a change of 29%, against a bar of 9% and 24% for predicting no change"}}, "doubts": ["Its gap in r²SCAN is under 0.25 eV on the spectrum's finer mesh, and defect levels often inflate such a cell's ε∞, which here is 13.2."], "atoms_in_the_cell": {"Ge": 28, "Si": 38, "Te": 34}, "density_g_per_cm3": 4.379, "youngs_modulus_gpa": 40.434, "mean_coordination": 3.3, "mean_bond_length_angstrom": 2.492, "formation_energy_ev_per_atom": 0.12, "static_dielectric_constant": 18.038, "refractive_index": 4.04, "tauc_gap_ev": 0.754, "bulk_modulus_gpa": 26.861, "shear_modulus_gpa": 16.185, "electronic_dielectric_constant": 13.17, "hse06_gap_between_levels_at_gamma_ev": 0.545, "failures": [], "structure_from_the_learned_potential": {"cubic_cell_side_angstrom": 14.161, "positions_angstrom": {"Ge": [[0.871, 11.95, 7.719], [12.348, 8.944, 10.745], [0.673, 1.702, 6.098], [10.588, 14.027, 7.647], [7.789, 2.158, 13.468], [9.635, 11.893, 4.047], [13.346, 10.248, 0.022], [11.398, 10.353, 12.691], [8.791, 0.831, 10.31], [9.45, 8.867, 12.443], [4.186, 13.664, 6.07], [4.231, 2.914, 4.61], [11.096, 1.756, 10.662], [9.416, 8.107, 2.604], [11.158, 2.048, 4.757], [6.71, 7.07, 7.77], [5.56, 9.741, 5.285], [8.908, 5.025, 11.679], [10.586, 8.428, 8.661], [8.111, 3.772, 2.635], [5.176, 11.575, 6.846], [8.719, 2.374, 4.533], [5.846, 6.887, 2.073], [8.546, 9.168, 10.156], [4.784, 6.207, 6.509], [7.632, 3.547, 6.356], [10.191, 11.135, 0.739], [3.813, 8.031, 5.185]], "Si": [[10.929, 3.743, 11.99], [12.024, 0.102, 12.164], [10.82, 10.01, 2.816], [7.342, 11.283, 10.302], [10.234, 4.107, 1.625], [13.985, 5.996, 14.039], [5.842, 4.588, 5.174], [7.237, 12.092, 8.08], [4.366, 2.148, 1.14], [8.156, 0.166, 8.092], [10.085, 2.745, 13.885], [10.109, 6.656, 13.069], [6.457, 3.257, 0.947], [5.112, 0.668, 4.229], [0.367, 12.407, 0.095], [4.367, 1.23, 7.711], [12.798, 6.788, 1.754], [12.11, 3.242, 2.839], [3.198, 4.899, 7.698], [5.389, 0.881, 11.653], [7.15, 2.324, 11.174], [2.892, 2.755, 6.64], [1.128, 9.383, 13.066], [8.694, 7.242, 4.678], [13.169, 1.846, 1.252], [10.524, 6.414, 1.226], [6.593, 1.936, 7.73], [11.384, 0.891, 0.102], [8.55, 12.934, 11.471], [7.482, 8.646, 6.113], [7.189, 5.684, 3.693], [7.28, 8.793, 1.832], [12.928, 9.164, 2.151], [10.823, 12.381, 11.607], [2.059, 8.582, 6.754], [12.055, 1.58, 8.491], [7.954, 5.091, 8.167], [6.509, 3.653, 9.394]], "Te": [[7.539, 0.066, 4.677], [1.173, 6.455, 7.857], [2.75, 3.464, 2.523], [6.881, 13.712, 13.343], [0.327, 1.063, 8.698], [8.987, 10.625, 6.706], [6.386, 7.682, 10.243], [13.53, 5.203, 3.628], [0.161, 3.453, 13.715], [5.999, 5.51, 14.026], [0.714, 9.638, 10.585], [10.118, 5.733, 9.359], [0.349, 14.02, 2.093], [12.478, 6.473, 11.97], [3.254, 10.367, 8.3], [3.376, 7.55, 2.686], [11.689, 13.564, 5.241], [9.839, 13.644, 1.591], [2.061, 7.034, 13.469], [4.256, 13.77, 9.765], [4.166, 4.493, 10.011], [11.649, 3.486, 6.899], [10.766, 6.942, 5.968], [7.728, 10.225, 13.948], [6.391, 10.809, 3.067], [1.7, 13.3, 5.482], [0.316, 13.699, 12.073], [5.171, 11.051, 11.487], [0.764, 10.077, 3.414], [3.48, 1.954, 12.949], [14.016, 9.742, 6.097], [4.5, 13.942, 1.979], [2.593, 11.132, 0.075], [11.354, 11.925, 9.138]]}}, "structure_relaxed_by_dft": {"cubic_cell_side_angstrom": 14.13, "positions_angstrom": {"Ge": [[0.869, 11.901, 7.782], [12.403, 8.783, 10.6], [0.687, 1.641, 6.064], [10.515, 13.94, 7.651], [7.836, 2.121, 13.48], [9.677, 11.915, 3.994], [13.253, 10.212, 14.09], [11.458, 10.159, 12.427], [8.812, 0.838, 10.283], [9.422, 8.808, 12.486], [4.202, 13.575, 6.09], [4.215, 2.917, 4.623], [11.107, 1.738, 10.72], [9.349, 8.142, 2.554], [11.154, 2.082, 4.787], [6.687, 7.073, 7.734], [5.542, 9.703, 5.239], [8.864, 4.979, 11.593], [10.454, 8.576, 8.65], [8.083, 3.82, 2.631], [5.163, 11.474, 6.872], [8.704, 2.395, 4.528], [5.77, 6.915, 1.975], [8.502, 9.163, 10.245], [4.737, 6.216, 6.5], [7.613, 3.541, 6.363], [10.261, 11.331, 0.683], [3.771, 8.009, 5.104]], "Si": [[10.948, 3.751, 11.983], [11.958, 0.039, 12.231], [10.788, 10.037, 2.74], [7.283, 11.252, 10.352], [10.228, 4.132, 1.653], [13.961, 5.982, 13.981], [5.821, 4.592, 5.171], [7.199, 12.017, 8.112], [4.399, 2.222, 1.135], [8.088, 0.133, 8.077], [10.114, 2.772, 13.87], [10.08, 6.588, 12.997], [6.478, 3.307, 0.904], [5.112, 0.671, 4.261], [0.305, 12.376, 0.136], [4.361, 1.219, 7.698], [12.773, 6.786, 1.733], [12.119, 3.283, 2.861], [3.159, 4.886, 7.689], [5.422, 0.952, 11.619], [7.228, 2.386, 11.184], [2.876, 2.747, 6.649], [1.127, 9.375, 13.041], [8.638, 7.18, 4.584], [13.151, 1.872, 1.267], [10.492, 6.417, 1.211], [6.57, 1.946, 7.767], [11.339, 0.883, 0.192], [8.492, 12.924, 11.465], [7.483, 8.6, 6.047], [7.066, 5.724, 3.631], [7.212, 8.852, 1.772], [12.883, 9.148, 2.113], [10.753, 12.29, 11.648], [2.038, 8.554, 6.707], [12.044, 1.433, 8.559], [7.95, 5.112, 8.14], [6.505, 3.696, 9.407]], "Te": [[7.524, 0.079, 4.758], [1.12, 6.422, 7.792], [2.706, 3.428, 2.538], [6.831, 13.678, 13.334], [0.356, 0.797, 8.635], [8.947, 10.568, 6.733], [6.258, 7.774, 10.171], [13.669, 5.206, 3.525], [0.318, 3.456, 13.785], [6.102, 5.564, 13.893], [0.739, 9.797, 10.554], [10.119, 5.802, 9.265], [0.355, 14.018, 2.128], [12.491, 6.328, 11.883], [3.276, 10.243, 8.359], [3.276, 7.515, 2.595], [11.71, 13.586, 5.255], [9.707, 13.816, 1.745], [2.075, 7.018, 13.35], [4.222, 13.792, 9.765], [4.152, 4.517, 10.006], [11.712, 3.395, 7.006], [10.692, 6.266, 5.498], [7.819, 10.327, 13.929], [6.328, 10.848, 3.048], [1.715, 13.177, 5.472], [0.303, 13.706, 12.11], [5.107, 11.049, 11.569], [0.718, 10.113, 3.399], [3.493, 1.981, 12.923], [13.925, 9.664, 6.061], [4.529, 13.971, 1.972], [2.533, 11.088, 0.205], [11.31, 11.862, 9.137]]}}, "run_times": ["melt and quench on a learned NEP in LAMMPS, and an anneal on PET-MAD-S 1.6, 6 runs (100 atoms): 1,461 to 2,010 s each on 4 vCPUs (AMD EPYC).", "r²SCAN+rVV10 relaxation in VASP, 6 runs (100 atoms): 330 to 3,017 s each on 16 vCPUs (AMD EPYC, Intel Xeon).", "r²SCAN response to a field in VASP, 4 runs (100 atoms): 2,297 to 3,890 s each on 16 vCPUs (AMD EPYC).", "r²SCAN+rVV10 force constants in VASP, 4 runs (100 atoms): 383 to 742 s each on 16 vCPUs (AMD EPYC, Intel Xeon).", "r²SCAN+rVV10 elastic constants in VASP, 6 runs (100 atoms): 712 to 2,332 s each on 16 vCPUs (AMD EPYC, Intel Xeon).", "HSE06 levels in VASP, 4 runs (100 atoms): 147 to 205 s each on 16 vCPUs (AMD EPYC).", "r²SCAN optical spectrum in VASP, 4 runs (100 atoms): 459 to 632 s each on 16 vCPUs (AMD EPYC)."]}